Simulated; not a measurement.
{"formula": "Y3Sc2Al3O12", "space_group": "Ia-3d", "property": "the band gap in the modified Becke–Johnson potential, a semilocal stand-in for a hybrid", "method": {"name": "the mBJ potential, starting from the crystal as relaxed in r²SCAN", "program": "VASP 6.6.1", "run_in": "mBJ", "in_general": "Tran and Blaha's potential (2009) is made for gaps. It is self-consistent on the ground state's structure and magnetic order, without spin–orbit coupling. In our tests against measured gaps, it erred by 0.2 eV without bias for 29 common s–p semiconductors, where r²SCAN was 0.55 too low. mBJ averaged 0.7 too low for wide-gap insulators, 0.4 for empty d shells and 1.3 for copper(I). Open d shells can be far off. VASP gives the potential and its levels, and our own scripts find the band edges.", "caveats": ["The authors of mBJ fitted its two parameters to the measured band gaps of 23 solids, and this crystal may have been among them."]}, "structure": {"cell": {"a": 12.333}, "sites": [["Y", "24c", 0.125, 0, 0.25], ["Sc", "16a", 0, 0, 0], ["Al", "24d", 0.375, 0, 0.25], ["O", "96h", 0.0315, 0.0568, 0.6568]], "relaxed_in": "r²SCAN", "starting_structure": "a calculated one from the Materials Project"}, "values": {"band_gap_in_mBJ_in_eV": 6.0, "excess_of_the_least_direct_gap_over_the_band_gap_in_mBJ_in_eV": 0}, "notes_on_the_results": {"notes": ["Band gap in mBJ, by VASP, on the structure that r²SCAN gave: 6.00 eV, direct, at Γ.", "The potential's strength c, which follows from the cell's mean of |∇ρ|/ρ, is 1.41. Becke and Johnson's own potential has c = 1.", "Band gap in r²SCAN itself, by our DFT code in the ground state: 4.96 eV, direct, at Γ."]}, "run_times": {"this_calculation": ["VASP, mBJ ground state and band-edge search (80 atoms, 3×3×3 k-mesh): 57 min on 16 vCPUs (Intel Xeon)."]}}